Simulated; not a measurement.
{"formula": "Hf4N5", "space_group": "I4/m", "property": "plasma frequency and Fermi velocity", "method": {"name": "r²SCAN", "program": "The DFT code and BoltzTraP2 26.3.1", "known_error": "In our tests on 28 metals, its plasma frequencies missed the measured ones by 13% in the median and were mostly too high, most of all in the magnets Fe and FeSn, at 1.7 and 2.6 times the measured."}, "notes": ["BoltzTraP2 interpolated the bands from 282 irreducible k-points. The sums over the Fermi surface are at 300 K, without spin–orbit coupling. The plasma frequency is Drude's, unscreened. All electrons are taken to have one mean free path λ, which isn't calculated. Correlations that make electrons heavier are left out."], "values": {"plasma_frequency_eV": 3.67, "rms_fermi_velocity_1e5_m_per_s": 6.32, "resistivity_times_mean_free_path_1e-16_ohm_m2": 23.6, "lowest_plasma_frequency_eV": 3.49, "highest_plasma_frequency_eV": 4.0, "resistivity_times_mean_free_path_along_best_axis_1e-16_ohm_m2": 20.8, "resistivity_times_mean_free_path_along_worst_axis_1e-16_ohm_m2": 25.4}, "structure": {"cell": {"a": 7.153, "c": 4.414}, "sites": [["Hf", "8h", 0.1027, 0.2894, 0], ["N", "2a", 0, 0, 0], ["N", "8h", 0.1828, 0.6089, 0]], "relaxed_in": "r²SCAN", "starting_structure": "a calculated one from the Alexandria database"}, "ground_state": {"method": "r²SCAN", "program": "dft", "energy_above_hull_meV_per_atom": 32, "magnetic_order": "none"}, "notes_on_the_results": {"notes": ["The plasma frequency is 3.49 eV in the ab plane and 4.00 along c, with a root mean square of 3.67.", "The resistivity times λ is 25.4 × 10⁻¹⁶ Ω m² in the ab plane and 20.8 along c, with a harmonic mean of 23.6."]}, "run_times": {"this_property": ["r²SCAN single point with band energies (9 atoms, 384 k-points, bands at 112 k-points): 20 s on 4 vCPUs (AMD EPYC).", "r²SCAN single point with band energies, 2 runs (9 atoms, 384 k-points): 8 s (bands at 320 k-points) and 10 s (bands at 282 k-points) on 16 vCPUs (AMD EPYC).", "BoltzTraP2, band interpolation and Boltzmann transport, 2 runs (9 atoms, 3 bands): 5 s (112 irreducible k-points) and 6 s (282 irreducible k-points) on 4 vCPUs (Intel Xeon).", "Together these used 6.9 vCPU-minutes."]}}